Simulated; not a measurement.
{"formula": "ScZr6In", "space_group": "P-6m2", "property": "Bader charges", "method": {"name": "r²SCAN, with Bader's analysis of the density", "program": "our DFT code", "known_error": "In our tests on over 100 crystals, our DFT code's and VASP's mean charges of an element differed by 0.01 e in the median, and by about 0.3 e at most, in perchlorates, where our DFT code's match a calculation with all the electrons."}, "notes": ["Sites are numbered by element in the order of the structure's list, and are given only where an element's atoms differ by 0.05 e or more.", "A Bader charge is not an oxidation state: in a salt it's usually smaller, and in an alloy it also counts how the atoms share the space.", "Our own script averages the atoms' charges, and gives any maximum of the density on a bond between two like atoms of a non-metal or metalloid to those atoms.", "Electrons between the atoms, as in an electride, count as an atom's unless the density has a maximum there."], "values": {"mean_charges_e": {"Sc": 1.16, "Zr": 0.02, "In": -1.27}, "charges_of_unlike_sites_e": {"Zr1": 0.11, "Zr2": -0.08}, "mean_basin_volumes_Å3": {"Sc": 13.5, "Zr": 23.8, "In": 27.8}}, "structure": {"cell": {"a": 6.417, "c": 5.169}, "sites": [["Sc", "1a", 0, 0, 0], ["Zr", "3j", 0.4962, 0.5038, 0], ["Zr", "3k", 0.8347, 0.1653, 0.5], ["In", "1d", "1/3", "2/3", 0.5]], "relaxed_in": "r²SCAN", "starting_structure": "a calculated one from the Alexandria database"}, "ground_state": {"method": "r²SCAN", "program": "our DFT code", "energy_above_hull_meV_per_atom": 49, "magnetic_order": "none"}, "run_times": {"this_property": ["Our DFT code, r²SCAN single point with Bader charges (8 atoms, 640 k-points): 39 s on 4 vCPUs (Intel Xeon)."]}}